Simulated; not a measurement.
{"series": "Sharp joins with AlAu2-terminated AuAl(101)", "what_changes": "the other conductor, and with it the match of the lattices", "about": "These values are gathered from the members' own records, and the series may have further members that aren't given here. A pair of members is compared in the methods that have both. The methods disagree on it if two put it in opposite orders, each by more than any stated margin, and it's otherwise too close to tell if one is within that margin. Signs are counted likewise. A percentage is null where the mean size is within the margin. Agreement between methods doesn't show that they're right.", "quantities": [{"quantity": "the specific resistance at 300 K, in fΩ m²", "methods_and_checks": ["Landauer transmission at zero bias between perfect leads, by plane-wave DFT, with every method on one structure. The value is 1/G − (1/G₁ + 1/G₂)/2, where G₁ and G₂ are the ballistic conductances of the two leads alone. This method missed its lab check. On sharp joins of 27 pairs of elemental metals, the main method differed from the resistances measured in cold, mostly sputtered multilayers by a factor of 1.8 on average, with 16 too high, and several off by over threefold. A magnet counted by a quarter of the sum of its two spins' resistances. Without the 4 pairs that mix most in those samples the mean factor was 1.6. Where two pairs' measurements differ by over 75%, it ordered them rightly 83% of the time. Through a layer of h-BN it was many orders of magnitude under the one measurement, whose transferred sheet may not have been in clean contact. We found no usable measurement for a conducting liner, a residue or a compound's join."], "members": [{"member": "Cu(111)", "note": "11:2 cells of Cu:AuAl, with their closest rows 7° apart and strains of up to 2.1%. Other forms, in r²SCAN: 0.92 (0.00 J/m² higher).", "r²SCAN": 0.923, "PBEsol": 0.904, "LAK": 0.941, "PBEsol+SOC": 0.94}, {"member": "Mo(110)", "note": "13:3 cells of Mo:AuAl, with their closest rows 6° apart and strains of up to 1.7%. The upper AuAl is partly rebuilt. In each repeat 1 Al site, 1.9 Å beneath its perfect face, has no such atom within 0.8 Å. The nearest Al to it is 1.77 Å away, and 1.5 Å further out. In r²SCAN, PBEsol and PBEsol+SOC: a crystal's potential in the slab strays from its bulk's by over 0.15 eV somewhere, so the slab may be too short. Other forms, in r²SCAN: 2.48 (0.02 J/m² higher) and 2.33 (0.12 J/m² higher, the lowest with whole leads).", "r²SCAN": 2.57, "PBEsol": 2.43, "LAK": 2.7, "PBEsol+SOC": 2.5}, {"member": "Ru(0001)", "note": "10:2 cells of Ru:AuAl, with their closest rows 8° apart and strains of up to 2.7%. In r²SCAN, PBEsol and PBEsol+SOC: a crystal's potential in the slab strays from its bulk's by over 0.15 eV somewhere, so the slab may be too short. Other forms, in r²SCAN: 2.33 (0.04 J/m² higher).", "r²SCAN": 2.25, "PBEsol": 2.24, "LAK": 2.23, "PBEsol+SOC": 2.28}], "agreement": {"margin": 0.02, "all methods": {"on_each_member's_sign": {"agree": 3, "disagree": 0}, "on_each_pair's_order": {"agree": 3, "disagree": 0}}, "PBEsol against r²SCAN": {"on_each_member's_sign": {"agree": 3, "disagree": 0}, "on_each_pair's_order": {"agree": 3, "disagree": 0}, "mean_difference": -0.0563, "mean_absolute_difference_as_percent_of_the_mean_size": 2.9, "mean_absolute_difference_in_changes_between_members_as_percent_of_their_mean_size": 7.9}, "LAK against r²SCAN": {"on_each_member's_sign": {"agree": 3, "disagree": 0}, "on_each_pair's_order": {"agree": 3, "disagree": 0}, "mean_difference": 0.0427, "mean_absolute_difference_as_percent_of_the_mean_size": 2.9, "mean_absolute_difference_in_changes_between_members_as_percent_of_their_mean_size": 9.1}, "PBEsol+SOC against r²SCAN": {"on_each_member's_sign": {"agree": 3, "disagree": 0}, "on_each_pair's_order": {"agree": 3, "disagree": 0}, "mean_difference": -0.00767, "mean_absolute_difference_as_percent_of_the_mean_size": 2.0, "mean_absolute_difference_in_changes_between_members_as_percent_of_their_mean_size": 6.1}}}, {"quantity": "the work of adhesion (the least, where several interfaces were parted), in J/m²", "methods_and_checks": ["Plane-wave DFT, at 0 K, with the other methods as single points. Works of adhesion missed our lab check, on 12 similar pairs, nearly all with Cu. Clean cells at 0 K differed from the measurements, most of which were made hot, by 99% of their size on average (10 too high)."], "members": [{"member": "Cu(111)", "note": "11:2 cells of Cu:AuAl, with their closest rows 7° apart and strains of up to 2.1%.", "r²SCAN": 2.33, "PBEsol": 2.49, "RPBE": 1.66}, {"member": "Mo(110)", "note": "13:3 cells of Mo:AuAl, with their closest rows 6° apart and strains of up to 1.7%. The upper AuAl is partly rebuilt. In each repeat 1 Al site, 1.9 Å beneath its perfect face, has no such atom within 0.8 Å. The nearest Al to it is 1.77 Å away, and 1.5 Å further out.", "r²SCAN": 3.11, "PBEsol": 3.31, "RPBE": 2.5}, {"member": "Ru(0001)", "note": "10:2 cells of Ru:AuAl, with their closest rows 8° apart and strains of up to 2.7%.", "r²SCAN": 3.2, "PBEsol": 3.4, "RPBE": 2.53}], "agreement": {"margin": 0.05, "all methods": {"on_each_member's_sign": {"agree": 3, "disagree": 0}, "on_each_pair's_order": {"agree": 2, "disagree": 0, "too_close_to_tell": 1}}, "PBEsol against r²SCAN": {"on_each_member's_sign": {"agree": 3, "disagree": 0}, "on_each_pair's_order": {"agree": 3, "disagree": 0}, "mean_difference": 0.187, "mean_absolute_difference_as_percent_of_the_mean_size": 6.5, "mean_absolute_difference_in_changes_between_members_as_percent_of_their_mean_size": 4.6}, "RPBE against r²SCAN": {"on_each_member's_sign": {"agree": 3, "disagree": 0}, "on_each_pair's_order": {"agree": 2, "disagree": 0, "too_close_to_tell": 1}, "mean_difference": -0.65, "mean_absolute_difference_as_percent_of_the_mean_size": 22.6, "mean_absolute_difference_in_changes_between_members_as_percent_of_their_mean_size": 6.9}}}]}